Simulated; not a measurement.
{"formula": "Mg(OH)2", "space_group": "P-3m1", "property": "the optical frequencies, with the atoms that move in each", "method": {"name": "lattice dynamics at Γ, starting from the crystal as relaxed in RPBE", "program": "our DFT code", "run_in": "RPBE", "as_run": ["Our DFT code calculated the vibrations at Γ by perturbation theory in RPBE, for the relaxed crystal."], "in_general": "The harmonic frequencies at the zone centre of the primitive cell are calculated in the ground state's own method and magnetic order, for a metal or an insulator. They leave out the longitudinal shift, anharmonicity and the rest of the zone, so they can't show that a crystal is stable. Against 15 or more crystals' measurements, r²SCAN's and HSE06's highest frequency was typically 2 or 3% off, more if soft. Our DFT code gives the force constants, or VASP the forces on displaced atoms, from which our own scripts take them. The scripts impose the crystal's symmetry and the acoustic sum rule, and find the modes."}, "notes": ["Our DFT code calculated the vibrations at Γ by perturbation theory in RPBE, for the relaxed crystal."], "caution": "Some of these results are doubtful; see the notes after them.", "structure": {"cell": {"a": 3.235, "c": 5.984}, "sites": [["Mg", "1a", 0, 0, 0], ["O", "2d", "1/3", "2/3", 0.1743], ["H", "2d", "1/3", "2/3", 0.3354]], "relaxed_in": "RPBE", "starting_structure": "a measured one from the Crystallography Open Database"}, "values": {"lowest_optical_vibration_at_Γ_in_cm⁻¹": 250, "highest_vibration_at_Γ_without_the_longitudinal_shift_in_cm⁻¹": 3792}, "notes_on_the_results": {"notes": ["Optical vibrations at Γ in cm⁻¹, each with the element that has the largest share of its kinetic energy: 250 (×2, 98% O), 326 (×2, 58% Mg), 422 (94% O), 443 (×2, 89% H), 495 (58% Mg), 514 (×2, 98% H), 3787 (94% H), 3792 (94% H). In a polar crystal these are the transverse frequencies.", "Each element's frequency in cm⁻¹, if one of its atoms moved in every primitive cell, all in step, with the other atoms held, as a root mean square over sites and directions: Mg 299, O 601 and H 2159. That leaves out the forces between an atom and its own copies, the nearest 3.2 Å away, so an atom that moved alone could be far faster. The root mean square of all the frequencies at Γ, with the three acoustic ones as zero, is 1424 cm⁻¹."], "on_the_method": {"caveats": ["Its layers, chains or molecules are all but unbound in this functional, so its volume probably depends on where the relaxation stopped."]}}, "run_times": {"this_calculation": ["Our DFT code, RPBE DFPT Γ-point phonons with their ground state (5 atoms, 196 k-points): 4 s on 4 vCPUs (Intel Xeon)."]}}